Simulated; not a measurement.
{"step": "Ru(acac)(CO)2* → Ru(acac)(CO)* + CO*", "abbreviations": {"acac": "acetylacetonate, C5H7O2"}, "face": "Ru(0001)", "about": "Part of a network of reactions for the thermal atomic layer deposition of Ru on itself. The slab was cut from the crystal at rev-vdW-DF2's lattice (a = 2.711, c = 4.276 Å), and is 6.4 Å thick, with its lowest 50% of atoms held. In rev-vdW-DF2's tests of this slab with Cl, CO and an adatom, a finer k-mesh than the energies' moved an energy of adsorption by up to 0.01 eV (0.5%), a wider cell (where the site was the same) by 0.01 eV (0.6%), and more held layers by 0.07 eV (3.3%), where the percentages are of those energies' mean size.", "method": "Plane-wave PAW DFT in our DFT code. rev-vdW-DF2 made the structures and vibrations, from starts that learned potentials proposed, and r²SCAN+rVV10, optB88-vdW and RPBE are single points on those structures. optB88-vdW is close kin to rev-vdW-DF2, so their agreement shows little, and RPBE has no dispersion, so it binds large fragments too weakly. A star marks what is adsorbed. Each fragment is alone in its cell on a clean face, where a film that grows is crowded and rough. Energies are electronic, with no zero-point energy unless they say so. The slab is Ru100, with its lowest 50 atoms held, in a cell of 1.59 nm² by 27.5 Å, with a dipole correction. Its k-mesh is 2×2 shifted for structures and 3×3 shifted for energies, which are extrapolated from a Gaussian smearing of 0.2 eV. Each energy had a search for lower electronic states. rev-vdW-DF2's also tested for a magnet, and the other methods have spin only where it found one. Wavenumbers are with the slab held still, so by the reduced mass the stretch of a bond to one of its atoms is too low, by up to about half where that atom is much the lighter. Reactants and products are each at their lowest found, and apart, from runs that aren't among those timed here. Atoms count as bonded within 1.22 times the sum of their covalent radii plus 0.1 Å, and hollows of different stacking aren't told apart.", "search": "The learned potential PET-MAD began 18 scans and 40 guesses with the bonds half made, and refined the lowest, which it also tried at 24 other places. Another learned potential climbed from 32 copies of the lowest tops. DFT tried 3 of the lowest paths, and a lower one may exist. Moves between sites and conformers are taken to be faster than the step. One calculator jumped between all these structures, which is the likely cause of any warning on its trajectory's energy.", "known_errors": ["Against 15 barriers of small molecules on Ru, Rh, Ir and NiAl, derived from measurements (three are those of functionals that match molecular beams, one of them RPBE), the mean absolute error was 0.41 eV (46% of the mean size) in rev-vdW-DF2, 0.50 (55%) in r²SCAN+rVV10, 0.35 (39%) in optB88-vdW and 0.16 (18%) in RPBE. On average rev-vdW-DF2 put the 7 from the gas 0.56 eV (77%) too low, the 5 splittings on the surface 0.29 eV (31%) too low and the 3 recombinations 0.28 eV (22%) too high. In rev-vdW-DF2, 29 differences between them of over 0.2 eV (0.87 on average) were 58% off, and 86% had the right sign. So rev-vdW-DF2 missed our pass mark (0.2 eV and 25%, with differences under 50% off and 85% right in sign). RPBE met it. Trends between faces are barely tested. No measured case had a halogen, a precursor or a large ligand, or was on Mo or a silicide.", "In all 26 whole reactions that were checked against tabulated enthalpies (of metal halides, carbonyls and RuO₄), all four methods put the way from the gaseous precursor to the film too far uphill, by a mean 1.6 to 1.9 eV a molecule (47% to 57% of the mean size). Their spread doesn't show this error, and how it's shared among the steps is unknown.", "A random 162 steps were searched again on PET-MAD alone, about three times as hard and from another seed. In rev-vdW-DF2 its top was over 0.1 eV lower (about 14% of a typical barrier) in 24, and that much higher in 11. Only 10 of the lower ones were converged saddles that lead to the products, and those were at most 0.5 eV lower.", "As a test of the program alone, VASP made r²SCAN+rVV10 single points on the same structures for 1099 steps of smaller fragments without spin. Its barriers differed from our DFT code's by a mean 0.004 eV (0.6% of their mean size), and by at most 0.03."], "outcome": "The top is a saddle that was converged on DFT's forces, with a negative curvature along its mode. DFT relaxations from its two sides gave the structures before and after it. Those could stop at 0.05 eV/Å, so either may be a shelf and no true minimum.", "top_above_the_reactants_eV": {"rev-vdW-DF2": 0.37, "r²SCAN+rVV10": 0.37, "optB88-vdW": 0.27, "RPBE": 0.07, "range": "0.30 eV, 111% of their mean size (0.10 eV without RPBE)"}, "reaction_energy_eV": {"rev-vdW-DF2": 0.14, "r²SCAN+rVV10": 0.18, "optB88-vdW": -0.04, "RPBE": -0.89, "range": "1.07 eV, 342% of their mean size (0.22 eV without RPBE)", "signs": "differ"}, "rates": {"about": "By transition-state theory, at kT/h over the highest in free energy of the top and the two sides, with no tunnelling, diffusion or count of equivalent paths. Where two fragments meet, a constant is per site, and is to be multiplied by both coverages. The adsorbate's atoms vibrate harmonically on a rigid slab, with imaginary modes and those under 50 cm⁻¹ raised to that, which understates the entropy of what is loosely bound.", "°C": [200, 300, 400], "forward": {"rev-vdW-DF2_zero_point_change_to_the_top_eV": -0.01, "rev-vdW-DF2_prefactor_over_the_top_at_300_°C_per_s": "2.8e+14", "log10_rate_constant_per_s": {"rev-vdW-DF2": [10.6, 11.3, 11.9], "r²SCAN+rVV10": [10.5, 11.3, 11.8], "optB88-vdW": [11.5, 12.1, 12.5], "RPBE": [13.0, 13.1, 13.1], "range": [2.5, 1.8, 1.3], "range_without_RPBE": [1.0, 0.8, 0.7]}}, "backward": {"rev-vdW-DF2_zero_point_change_to_the_top_eV": -0.07, "rev-vdW-DF2_prefactor_over_the_top_at_300_°C_per_s": "8.5e+11", "log10_rate_constant_per_s": {"rev-vdW-DF2": [10.2, 10.6, 10.8], "r²SCAN+rVV10": [10.6, 10.9, 11.1], "optB88-vdW": [9.3, 9.8, 10.2], "RPBE": [1.7, 3.2, 4.4], "range": [8.9, 7.7, 6.7], "range_without_RPBE": [1.3, 1.1, 0.9]}}}, "in_rev-vdW-DF2": {"apart": {"Ru(acac)(CO)2*": "Ru to 3 Ru; C to 1 Ru (×3); O to 1 Ru; C to 3 Ru", "Ru(acac)(CO)*": "Ru to 3 Ru; O to 1 Ru; C to 1 Ru", "CO*": "C to 1 Ru"}, "along_the_path": {"before": {"eV_against_the_top_on_the_structures_mesh": -0.26, "parting_Ru1–C18_Å": 2.06, "bonded": "Ru to 3 Ru; C to 1 Ru (×3); O to 1 Ru"}, "top": {"eV_against_the_top_on_the_structures_mesh": 0.0, "parting_Ru1–C18_Å": 2.89, "bonded": "Ru to 3 Ru; C to 1 Ru (×2); O to 1 Ru; C to 2 Ru"}, "after": {"eV_against_the_top_on_the_structures_mesh": -0.02, "parting_Ru1–C18_Å": 3.15, "bonded": "Ru to 3 Ru; C to 1 Ru (×2); O to 1 Ru; C to 3 Ru"}}, "at_the_top": {"bonds_to_the_slab_Å": {"Ru1–Ru(s)": [2.34, 2.64, 2.75], "C8–Ru(s)": [2.28], "O15–Ru(s)": [2.22], "C16–Ru(s)": [2.15], "C18–Ru(s)": [1.91, 2.41]}, "own_bonds_Å": {"C2–C6": 1.5, "Ru1–O7": 2.1, "C6–O7": 1.27, "C6–C8": 1.46, "C8–C10": 1.44, "C10–C11": 1.51, "Ru1–O15": 2.15, "C10–O15": 1.33, "Ru1–C16": 1.96, "C16–O17": 1.18, "C18–O19": 1.18}, "bader_charge_e": -0.74, "bader_charges_e": {"Ru1": 0.66, "C2": 0.01, "C6": 0.81, "O7": -1.09, "C8": -0.14, "C10": 0.58, "C11": 0.01, "O15": -1.07, "C16": 0.71, "O17": -1.09, "C18": 0.72, "O19": -1.09}, "work_function_eV": {"clean": 5.29, "with_it": 4.87}, "d_band_centre_of_the_bonded_atoms_when_clean_eV": -1.46, "largest_move_of_a_slab_atom_Å": 0.14, "wavenumbers_cm-1": "71i 45 50 62 81 86 97 114 129 148 162 171 182 205 217 222 237 255 299 347 361 384 410 426 432 451 459 541 583 642 802 864 895 963 977 989 998 1141 1197 1290 1336 1340 1380 1395 1405 1412 1423 1484 1780 1823 2891 2933 2940 3003 3021 3024 3045", "structure_Å": "Ru1 0.00 0.00 1.98; C2 -1.09 3.91 3.56; H3 -0.89 4.88 3.08; H4 -0.83 3.99 4.64; H5 -2.15 3.67 3.49; C6 -0.26 2.81 2.96; O7 -0.67 1.63 3.13; C8 1.02 3.17 2.37; H9 1.33 4.19 2.63; C10 2.12 2.23 2.32; C11 3.43 2.63 2.93; H12 3.76 3.64 2.61; H13 4.22 1.90 2.71; H14 3.30 2.68 4.03; O15 1.93 0.92 2.19; C16 -1.65 -1.01 2.24; O17 -2.40 -1.40 3.07; C18 1.98 -2.09 1.71; O19 2.27 -2.33 2.83; Ru(s) -1.54 -1.31 0.12; Ru(s) -0.23 1.07 -0.09; Ru(s) 1.22 -1.39 0.10; Ru(s) 1.14 3.37 0.10; Ru(s) 2.53 1.01 0.06; Ru(s) 2.55 -3.71 0.03"}}, "notes": ["Whatever has over nine atoms other than H is in a wider cell than the rest. Each energy is taken against its own cell's clean slab."], "doubts": ["Some of these results are doubtful; see the notes after them."], "notes_on_the_results": {"doubts": ["Ru(acac)(CO)2* has a ligand that touches its Ru only by another atom than the usual C, which is 2.64 Å away."]}, "run_times": ["a search for a fragment's poses with the learned potential PET-MAD (119 atoms): 535 s on 16 vCPUs (AMD EPYC).", "a search for a step's saddles with the learned potential PET-MAD (119 atoms): 1,391 s on 16 vCPUs (AMD EPYC).", "rev-vdW-DF2 search for a saddle and its ends in our DFT code, with the learned potential PET-MAD choosing the steps (119 atoms): 1,931 s on 16 vCPUs (AMD EPYC).", "rev-vdW-DF2 relaxation of a slab in our DFT code (100 atoms): 82 s on 16 vCPUs (AMD EPYC).", "rev-vdW-DF2 single point on a slab in our DFT code, with a search for lower electronic states, 3 runs (100 to 119 atoms): 43 to 1,062 s each on 16 vCPUs (AMD EPYC).", "r²SCAN+rVV10 single point on a slab in our DFT code, with a search for lower electronic states, 2 runs (100 to 119 atoms): 330 to 495 s each on 16 vCPUs (AMD EPYC).", "optB88-vdW single point on a slab in our DFT code, with a search for lower electronic states, 2 runs (100 to 119 atoms): 94 to 184 s each on 16 vCPUs (AMD EPYC).", "RPBE single point on a slab in our DFT code, with a search for lower electronic states, 2 runs (100 to 119 atoms): 73 to 114 s each on 16 vCPUs (AMD EPYC).", "searches for saddles and their ends with a learned potential, and not DFT (119 atoms): 40 s on one shared H100.", "rev-vdW-DF2 force constants of an adsorbate by finite differences in our DFT code, 4 runs (119 atoms): 809 to 1,259 s each on 16 vCPUs (AMD EPYC)."]}